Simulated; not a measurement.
{"formula": "K2HgZrI6", "space_group": "R3", "property": "Bader charges", "method": {"name": "r²SCAN+rVV10, with Bader's analysis of the density", "program": "our DFT code", "known_error": "In our tests on over 100 crystals, our DFT code's and VASP's mean charges of an element differed by 0.01 e in the median, and by about 0.3 e at most, in perchlorates, where our DFT code's match a calculation with all the electrons."}, "notes": ["A Bader charge is not an oxidation state: in a salt it's usually smaller, and in an alloy it also counts how the atoms share the space.", "Our own script averages the atoms' charges, and gives any maximum of the density on a bond between two like atoms of a non-metal or metalloid to those atoms.", "The values leave out spin–orbit coupling.", "The remaining notes are on the crystal's structure and ground state.", "The gap of a halide in r²SCAN+rVV10 is typically 25 to 35% too narrow, by our tests."], "caution": "The crystal's structure or ground state is in some doubt; see the notes after the results.", "structure": {"cell": {"a": 8.838, "c": 19.234}, "sites": [["K", "3a", 0, 0, 0], ["K", "3a", 0, 0, 0.4455], ["Hg", "3a", 0, 0, 0.1991], ["Zr", "3a", 0, 0, 0.6793], ["I", "9b", -0.0013, 0.7351, 0.593], ["I", "9b", 0.052, 0.4186, 0.4326]], "relaxed_in": "r²SCAN+rVV10", "starting_structure": "a calculated one from the Alexandria database"}, "values": {"mean_charges_e": {"K": 0.86, "Hg": -0.04, "Zr": 2.04, "I": -0.62}, "mean_basin_volumes_Å3": {"K": 24.1, "Hg": 40.2, "Zr": 14.4, "I": 52.1}}, "ground_state": {"method": "r²SCAN+rVV10", "program": "our DFT code", "energy_above_hull_meV_per_atom": 99, "magnetic_order": "none"}, "notes_on_the_results": {"notes": ["The basins leave out 4% of the cell, where the density is under 0.001 electrons per bohr³.", "The remaining notes are on the crystal's structure and ground state.", "The crystal's relaxation moved far from the starting structure."]}, "run_times": {"this_property": ["Our DFT code, r²SCAN+rVV10 single point with Bader charges (10 atoms, 98 k-points): 65 s on 4 vCPUs (Intel Xeon)."]}}